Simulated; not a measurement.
{"formula": "LaZnBi2", "space_group": "P4/nmm", "property": "Bader charges", "method": {"name": "r²SCAN+rVV10, with Bader's analysis of the density", "program": "our DFT code", "known_error": "In our tests on over 100 crystals, our DFT code's and VASP's mean charges of an element differed by 0.01 e in the median, and by about 0.3 e at most, in perchlorates, where our DFT code's match a calculation with all the electrons."}, "notes": ["Sites are numbered by element in the order of the structure's list, and are given only where an element's atoms differ by 0.05 e or more.", "A Bader charge is not an oxidation state: in a salt it's usually smaller, and in an alloy it also counts how the atoms share the space.", "Our own script averages the atoms' charges, and gives any maximum of the density on a bond between two like atoms of a non-metal or metalloid to those atoms.", "Electrons between the atoms, as in an electride, count as an atom's unless the density has a maximum there.", "The values leave out spin–orbit coupling."], "values": {"mean_charges_e": {"La": 1.44, "Zn": -0.08, "Bi": -0.68}, "charges_of_unlike_sites_e": {"Bi1": -0.64, "Bi2": -0.72}, "mean_basin_volumes_Å3": {"La": 23.9, "Zn": 18.3, "Bi": 34.3}}, "structure": {"origin_choice": 2, "cell": {"a": 4.72, "c": 9.947}, "sites": [["La", "2c", 0.25, 0.25, 0.2491], ["Zn", "2a", 0.75, 0.25, 0], ["Bi", "2b", 0.75, 0.25, 0.5], ["Bi", "2c", 0.25, 0.25, 0.8357]], "relaxed_in": "r²SCAN+rVV10", "starting_structure": "a calculated one from the Alexandria database"}, "ground_state": {"method": "r²SCAN+rVV10", "program": "our DFT code", "energy_above_hull_meV_per_atom": 80, "magnetic_order": "none"}, "run_times": {"this_property": ["Our DFT code, r²SCAN+rVV10 single point with Bader charges (8 atoms, 384 k-points): 39 s on 4 vCPUs (Intel Xeon)."]}}